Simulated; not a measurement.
{"formula": "Ca2IrPdP2", "space_group": "Pmc2_1", "property": "orbital make-up of the electronic states", "method": {"name": "r²SCAN, with Löwdin's projections of the states", "program": "our DFT code", "known_error": "In our tests on 61 crystals, our DFT code and VASP agreed within 0.05 eV on a centre and 1 point on a share nine times in ten, but another choice of orbitals often changes a share by 10 to 60% of itself, and typically moves a centre by 0.1 eV, or by 0.3 for an early metal's d and 0.7 for a metal's p."}, "notes": ["Our DFT code projects the states on free atoms' orbitals, made orthogonal by Löwdin's method, and our own script averages over energy, so counts and shares are approximate.", "A shell's centre is the mean energy of the middle 80% of its filled states, over all its element's atoms, and its marks are the means around their 10% and 90% points. Its count includes its share of the bonds, so a formally empty shell has one too.", "Energies are from the Fermi level, and states are counted down to −12 eV, or −17 for P 3p. A shell may have gaps between its marks, so its centre is a mean and needn't be a level. Weight in a distant band can pull a mark far out, and the centre too.", "Densities of states are of both spins, and are converged to about 5%, except beside narrow peaks and in dips. Those at the Fermi level are averaged over about 0.1 eV, so beside a steep edge they take in its tail.", "The rest of the states lies in shells that aren't named, such as most elements' outer s, or in no orbital, as between the atoms. Most metals' empty p shells aren't projected on, so their neighbours' counts and shares take in part of that weight.", "The empty d shell of Ca is projected on for the shares, and not for the counts.", "The d shell of Ca is wide enough to take in part of the neighbours' states, so its weight at the Fermi level can be too high.", "These states are calculated without spin–orbit coupling, which would split Ir 5d."], "values": {"filled_shells": {"Ir 5d": {"electrons_per_atom": 8.3, "centre_eV": -2.73, "lower_mark_eV": -5.2, "upper_mark_eV": -0.8}, "Pd 4d": {"electrons_per_atom": 9.3, "centre_eV": -3.61, "lower_mark_eV": -5.5, "upper_mark_eV": -2.0}, "P 3p": {"electrons_per_atom": 4.1, "centre_eV": -3.55, "lower_mark_eV": -5.8, "upper_mark_eV": -0.6}}, "states_at_the_fermi_level_per_eV_per_atom": 0.62, "mean_states_per_eV_per_atom_in_ranges_from_the_fermi_level": {"−1.5 to 0 eV": 0.54, "−0.3 to 0 eV": 0.6, "0 to 0.3 eV": 0.42, "0 to 1.5 eV": 0.27}, "shares_at_the_fermi_level_percent": {"P 3p": 35, "Ir 5d": 32, "Ca 3d": 15, "Pd 4d": 7, "the rest": 11}, "states_at_the_fermi_level_per_eV_per_atom_of_its_element": {"Ca 3d": 0.28, "Ir 5d": 1.17, "Pd 4d": 0.26, "P 3p": 0.66}}, "structure": {"cell": {"a": 4.338, "b": 8.278, "c": 6.55}, "sites": [["Ca", "2a", 0, 0.0907, 0], ["Ca", "2a", 0, 0.3665, 0.4551], ["Ir", "2b", 0.5, 0.1563, 0.6857], ["Pd", "2b", 0.5, 0.333, 0.0871], ["P", "2b", 0.5, 0.1097, 0.3305], ["P", "2b", 0.5, 0.4198, 0.7554]], "relaxed_in": "r²SCAN", "starting_structure": "a calculated one, made by putting other elements into a structure from the Materials Project or the Crystallography Open Database and relaxing it with the learned potential PET-OMat"}, "ground_state": {"method": "r²SCAN", "program": "our DFT code", "energy_above_hull_meV_per_atom": 58, "magnetic_order": "none"}, "notes_on_the_results": {"notes": ["Within 1.5 eV of the Fermi level the density of states, per eV and atom and averaged over about 0.1 eV, is highest (0.87) at the lower end of that range. Within 1.5 eV of the Fermi level it is lowest (0.090) at +0.60 eV."]}, "run_times": {"this_property": ["Our DFT code, r²SCAN single point with density of states, 2 runs (12 atoms, 240 k-points, 1,200-point k-mesh for the density of states): 52 to 57 s each on 16 vCPUs (AMD EPYC).", "Of these, the runs added for the analysis of the shells (methods run: r²SCAN) used 14 vCPU-minutes.", "Of these, the runs added for the analysis of the Fermi level (methods run: r²SCAN) used 15 vCPU-minutes.", "A calculation may also rest on runs that weren't added for it."]}}